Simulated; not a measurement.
{"formula": "Na2CdSnS4", "space_group": "I-4", "property": "relaxed structure and ground state", "method": {"name": "PBEsol", "program": "dft", "in_general": "The crystal is relaxed with density functional theory in a plane-wave PAW code, using PBEsol, a GGA functional, with spin. DFT starts from a learned potential's guess (PET-MAD or PET-OMat) where that lies near the starting structure, and from the starting structure too where the guess goes far. A few collinear magnetic orders are tried wherever a moment survives, and the relaxation keeps the starting symmetry unless such an order lowers it. All this is at 0 K, for perfectly ordered crystals, without zero-point energy, spin–orbit coupling, a Hubbard U or long-range dispersion forces."}, "values": {"volume_Å3_per_atom": 26.32, "density_g_per_cm3": 3.2, "formation_energy_eV_per_atom": -0.781, "band_gap_eV": 1.89, "least_direct_gap_eV": 1.89, "magnetic_order": "none"}, "structure": {"cell": {"a": 6.442, "c": 10.147}, "sites": [["Na", "2a", 0, 0, 0], ["Na", "2c", 0, 0.5, 0.25], ["Cd", "2b", 0, 0, 0.5], ["Sn", "2d", 0, 0.5, 0.75], ["S", "8g", 0.2107, 0.2632, 0.6251]], "relaxed_in": "PBEsol", "starting_structure": "a calculated one from the Materials Project", "before_relaxation": {"space_group": "C2", "cell": {"a": 9.004, "b": 10.498, "c": 6.467, "beta": 133.8}, "sites": [["Na", "2a", 0, 0, 0], ["Na", "2b", 0, 0.2537, 0.5], ["Cd", "2a", 0, 0.4873, 0], ["Sn", "2b", 0, 0.7374, 0.5], ["S", "4c", 0.2115, 0.6117, 0.4719], ["S", "4c", 0.2296, 0.8597, 0.9403]]}}, "notes_on_the_results": {"notes": ["Relaxed Na₂CdSnS₄: space group I-4, 8 atoms in the primitive cell, 26.32 Å³ per atom, 3.20 g/cm³", "The crystal began in space group C2 with 8 atoms in the primitive cell, and ended within 0.03 Å of this higher symmetry.", "Neighbours: Na1 has 4 S at 2.72 Å [NaS₄ tetrahedron, angles 103 to 124°]. Na2 has 4 S at 2.82 Å [NaS₄ tetrahedron, angles 102 to 127°]. Cd has 4 S at 2.52 Å [CdS₄ tetrahedron, angles 105 to 119°]. Sn has 4 S at 2.40 Å [SnS₄ tetrahedron, angles 106 to 116°]. S has 1 Sn at 2.40 Å, 1 Cd at 2.52 Å and 2 Na at 2.72 and 2.82 Å.", "Formation energy: −0.781 eV per atom, from bcc Na (space group Im-3m), hcp Cd (space group P6_3/mmc), white Sn (space group I4_1/amd; PBEsol puts this form 26 meV per atom lower than grey Sn) and orthorhombic S₈ (space group Fddd).", "Magnetism: no moments survive from a start with parallel spins.", "Band gap (PBEsol): 1.89 eV, direct, at Γ."]}, "run_times": {"this_calculation": ["PBEsol single point (8 atoms, 48 k-points, spin-polarised): 7 s on 4 vCPUs (AMD EPYC).", "PBEsol relaxation, 2 runs (8 atoms, 48 k-points, 6 steps): 11 to 17 s each on 4 vCPUs (AMD EPYC).", "PBEsol relaxation (8 atoms, 180 k-points, 2 steps): 7 s on 16 vCPUs (AMD EPYC).", "PBEsol single point with band energies, 2 runs (8 atoms, 48 k-points): 5 s (bands at 5 k-points) and 11 s (bands at 109 k-points) on 4 vCPUs (AMD EPYC).", "Together these used 5.3 vCPU-minutes."]}}